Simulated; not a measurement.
{"formula": "Ti3NbV2(PO4)6", "space_group": "R3", "property": "electric field gradients and quadrupole couplings", "method": {"name": "r²SCAN+U (U = 1.4 eV on Ti and 1 eV on V)", "program": "dft", "known_error": "In our tests on 74 crystals, none a known magnet or with a U, 83 quadrupole couplings lay typically 10% from the measured ones, but small ones can be far off, and in four salts with nearly degenerate d orbitals Fe's Mössbauer splittings were mostly 1.6 to 3 times too large."}, "notes": ["The gradients are for atoms at rest. Vzz is the tensor's principal value of largest size. A coupling is the size of eQVzz/h, for the isotope's tabulated quadrupole moment Q (Stone, IAEA, INDC(NDS)-0833, 2021). A site's number counts its element's sites in the structure's order.", "The gradients are those of the magnetic state, whose order, uneven filling of the orbitals or slight distortion can give a site a gradient or an asymmetry that the structure's symmetry forbids. Where it makes a site's atoms differ, the largest is given. An NQR line leaves out the hyperfine field of that order, which would split it.", "The remaining notes are on the crystal's structure and ground state.", "In our tests on oxides, the gap in r²SCAN with a U missed measured ones by 0.5 eV on average, and was about as often too wide as too narrow.", "r²SCAN+U can choose the wrong magnetic order, or give one to a crystal that really has none."], "caution": "The crystal's structure or ground state is in some doubt; see the notes after the results.", "values": {"sites": {"Ti1": {"Vzz_1e21_V_per_m2": -8.73, "asymmetry": 0.02, "isotope": "49Ti", "quadrupole_coupling_size_MHz": 52.1, "highest_NQR_line_MHz": 11.2}, "Ti2": {"Vzz_1e21_V_per_m2": -8.9, "asymmetry": 0.02, "isotope": "49Ti", "quadrupole_coupling_size_MHz": 53.2, "highest_NQR_line_MHz": 11.4}, "Ti3": {"Vzz_1e21_V_per_m2": -7.81, "asymmetry": 0.0, "isotope": "49Ti", "quadrupole_coupling_size_MHz": 46.6, "highest_NQR_line_MHz": 10.0}, "Nb": {"Vzz_1e21_V_per_m2": -2.39, "asymmetry": 0.01, "Vzz_axis": "along c", "isotope": "93Nb", "quadrupole_coupling_size_MHz": 18.5, "highest_NQR_line_MHz": 3.08}, "V1": {"Vzz_1e21_V_per_m2": -0.74, "asymmetry": 0.01, "isotope": "51V", "quadrupole_coupling_size_MHz": 0.933, "highest_NQR_line_MHz": 0.2}, "V2": {"Vzz_1e21_V_per_m2": -0.76, "asymmetry": 0.01, "isotope": "51V", "quadrupole_coupling_size_MHz": 0.961, "highest_NQR_line_MHz": 0.206}, "P1": {"Vzz_1e21_V_per_m2": 3.58, "asymmetry": 0.47}, "P2": {"Vzz_1e21_V_per_m2": 3.04, "asymmetry": 0.33}, "O1": {"Vzz_1e21_V_per_m2": 9.28, "asymmetry": 0.09, "isotope": "17O", "quadrupole_coupling_size_MHz": 5.75, "highest_NQR_line_MHz": 1.72}, "O2": {"Vzz_1e21_V_per_m2": 9.48, "asymmetry": 0.08, "isotope": "17O", "quadrupole_coupling_size_MHz": 5.87, "highest_NQR_line_MHz": 1.76}, "O3": {"Vzz_1e21_V_per_m2": 9.5, "asymmetry": 0.52, "isotope": "17O", "quadrupole_coupling_size_MHz": 5.88, "highest_NQR_line_MHz": 1.68}, "O4": {"Vzz_1e21_V_per_m2": 9.4, "asymmetry": 0.5, "isotope": "17O", "quadrupole_coupling_size_MHz": 5.82, "highest_NQR_line_MHz": 1.67}, "O5": {"Vzz_1e21_V_per_m2": 9.24, "asymmetry": 0.1, "isotope": "17O", "quadrupole_coupling_size_MHz": 5.72, "highest_NQR_line_MHz": 1.71}, "O6": {"Vzz_1e21_V_per_m2": 9.43, "asymmetry": 0.06, "isotope": "17O", "quadrupole_coupling_size_MHz": 5.84, "highest_NQR_line_MHz": 1.75}, "O7": {"Vzz_1e21_V_per_m2": 9.6, "asymmetry": 0.52, "isotope": "17O", "quadrupole_coupling_size_MHz": 5.94, "highest_NQR_line_MHz": 1.7}, "O8": {"Vzz_1e21_V_per_m2": 9.62, "asymmetry": 0.41, "isotope": "17O", "quadrupole_coupling_size_MHz": 5.95, "highest_NQR_line_MHz": 1.73}}}, "structure": {"cell": {"a": 8.713, "c": 20.667}, "sites": [["Ti", "3a", 0, 0, 0], ["Ti", "3a", 0, 0, 0.2133], ["Ti", "3a", 0, 0, 0.4976], ["Nb", "3a", 0, 0, 0.7119], ["V", "3a", 0, 0, 0.3564], ["V", "3a", 0, 0, 0.8581], ["P", "9b", -0.0004, 0.7029, 0.6033], ["P", "9b", 0.0008, 0.294, 0.1062], ["O", "9b", 0.01, 0.8166, 0.6639], ["O", "9b", -0.001, 0.2002, 0.1679], ["O", "9b", 0.0215, 0.8327, 0.2816], ["O", "9b", 0.0126, 0.18, 0.7786], ["O", "9b", 0.1417, 0.4616, 0.7121], ["O", "9b", 0.1397, 0.6744, 0.2106], ["O", "9b", 0.1647, 0.6834, 0.5987], ["O", "9b", 0.1633, 0.4808, 0.0984]], "relaxed_in": "r²SCAN+U (U = 1.4 eV on Ti and 1 eV on V)", "starting_structure": "a calculated one from the Materials Project"}, "ground_state": {"method": "r²SCAN+U", "program": "dft", "energy_above_hull_meV_per_atom": 23, "magnetic_order": "antiferromagnetic", "kind_of_order_is_decided_in_this_method": false}, "notes_on_the_results": {"notes": ["By Löwdin's projections, Nb's d orbitals hold 2.95 electrons, and dxy + dx²−y² − (dxz + dyz)/2 − dz² is −0.07, with z along the axis of Vzz. These counts move charge from anions to cations, so they compare only between sites with like neighbours, and to about 0.03 electron. A positive imbalance makes Vzz more positive, but uneven p orbitals, which aren't counted, often outweigh it.", "The remaining notes are on the crystal's structure and ground state.", "The magnetic order is undecided, since the states that were compared may fill their orbitals differently.", "The pattern of the opposed spins is in doubt, since the order that was lowest in rougher runs seems to lack a change of structure by which the ground state gained.", "Against the structure on which the magnetic orders were first compared, the lowest one's relaxation shifts atoms by up to 0.13 Å.", "The electrons with a U may settle in several states, and this is the lowest that a search found in this cell."]}, "run_times": {"this_property": ["r²SCAN+U single point with electric field gradients (72 atoms, 60 k-points, spin-polarised): 12 min on 16 vCPUs (AMD EPYC).", "r²SCAN+U single point (72 atoms, 60 k-points, spin-polarised): 14 min on 16 vCPUs (AMD EPYC).", "Together these used 7.0 vCPU-hours."]}}